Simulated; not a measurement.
{"formula": "CoPdAu", "space_group": "P4/nmm", "property": "Mössbauer parameters", "of": {"nucleus": "197Au"}, "method": {"name": "r²SCAN", "program": "dft", "known_error": "Those of linear gold(I) were 11 to 38% too small, and those of square-planar gold(III) up to 1.9 mm/s off, most of all where the measured one is near zero. These runs use the DFT code's usual PAW data, as the ground state did."}, "notes": ["The hyperfine field rests on the calculated magnetic order, leaves out its orbital and dipolar parts, which can be as large, and isn't given as a value. It has hardly been tested at this nucleus, and may be several times off.", "Spin–orbit coupling is left out, which can move the gradients at and beside Au. In our tests it moved some heavy elements' by next to nothing, and Bi's in Bi₂Se₃ by over half.", "The gradients are those of the magnetic state, whose order, uneven filling of the orbitals or slight distortion can give a site a gradient or an asymmetry that the structure's symmetry forbids.", "The remaining notes are on the crystal's structure and ground state.", "r²SCAN puts the magnetic metals Cr, Fe and Co too low in energy beside many of their compounds, so one that has been made can seem unstable, most of all where that element is among its competing phases.", "r²SCAN can give a metal moments that are too large, or that the real one lacks, and can choose the wrong order."], "caution": "The crystal's structure or ground state is in some doubt; see the notes after the results.", "structure": {"origin_choice": 2, "cell": {"a": 2.909, "c": 10.386}, "sites": [["Co", "2c", 0.25, 0.25, 0.0574], ["Pd", "2c", 0.25, 0.25, 0.7879], ["Au", "2c", 0.25, 0.25, 0.4008]], "relaxed_in": "r²SCAN", "starting_structure": "a calculated one from the Alexandria database"}, "values": {"sites": {"Au": {"isomer_shift_mm_per_s": null, "quadrupole_splitting_mm_per_s": 0.09, "Vzz_1e21_V_per_m2": 0.82, "asymmetry": 0, "Vzz_axis": "along c", "contact_hyperfine_field_T": null}}}, "ground_state": {"method": "r²SCAN", "program": "dft", "energy_above_hull_meV_per_atom": 53, "magnetic_order": "ferromagnetic", "kind_of_order_is_decided_in_this_method": false}, "notes_on_the_results": {"notes": ["The parameters are for atoms at rest. Velocities are for the γ ray of 77.3 keV. The splitting has the sign of eQVzz, for the ground level's tabulated quadrupole moment Q of +547 mb (Stone, IAEA, INDC(NDS)-0833, 2021).", "At Au the isomer shift comes out as −0.11 mm/s.", "At Au, a coarser mesh of k-points changes the quadrupole splitting by 0.01 mm/s.", "At Au the calculation gives a contact hyperfine field of −17.6 T, counted as positive along the crystal's net spin moment.", "By Löwdin's projections in the DFT code, Au's d orbitals hold 9.76 electrons, and dxy + dx²−y² − (dxz + dyz)/2 − dz² is 0.00, with z along the axis of Vzz. These counts move charge from anions to cations, so they compare only between sites with like neighbours, and to about 0.03 electron. A positive imbalance makes Vzz more positive, but uneven p orbitals, which aren't counted, often outweigh it.", "The isomer shift is against a source in Pt, from the density at the nucleus by a straight line that is fitted to the measured shifts of 12 sites. It misses those by nearly a fifth of their range, so the shift isn't given as a value.", "The remaining notes are on the crystal's structure and ground state.", "The magnetic order is undecided, since the lowest states are too close to rank with confidence."]}, "run_times": {"this_property": ["r²SCAN single point with electric field gradients (6 atoms, 4,410 k-points, spin-polarised): 58 s on 16 vCPUs (Intel Xeon).", "r²SCAN single point with electric field gradients on a coarser k-mesh as a check (6 atoms, 2,048 k-points, spin-polarised): 2.8 min on 4 vCPUs (Intel Xeon).", "r²SCAN single point (6 atoms, 1,152 k-points, spin-polarised): 2.0 min on 4 vCPUs (AMD EPYC).", "Together these used 35 vCPU-minutes."]}}